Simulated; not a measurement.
{"formula": "BaYPd2Ga2", "space_group": "P-3m1", "property": "plasma frequency and Fermi velocity", "method": {"name": "r²SCAN", "program": "The DFT code and BoltzTraP2 26.3.1", "known_error": "In our tests on 28 metals, its plasma frequencies missed the measured ones by 13% in the median and were mostly too high, most of all in the magnets Fe and FeSn, at 1.7 and 2.6 times the measured."}, "notes": ["BoltzTraP2 interpolated the bands from 415 irreducible k-points. The sums over the Fermi surface are at 300 K, without spin–orbit coupling. The plasma frequency is Drude's, unscreened. All electrons are taken to have one mean free path λ, which isn't calculated. Correlations that make electrons heavier are left out."], "values": {"plasma_frequency_eV": 4.25, "rms_fermi_velocity_1e5_m_per_s": 4.97, "resistivity_times_mean_free_path_1e-16_ohm_m2": 15.0, "lowest_plasma_frequency_eV": 2.28, "highest_plasma_frequency_eV": 4.95, "resistivity_times_mean_free_path_along_best_axis_1e-16_ohm_m2": 11.7, "resistivity_times_mean_free_path_along_worst_axis_1e-16_ohm_m2": 35.0}, "structure": {"cell": {"a": 4.51, "c": 8.012}, "sites": [["Ba", "1a", 0, 0, 0], ["Y", "1b", 0, 0, 0.5], ["Pd", "2d", "1/3", "2/3", 0.3098], ["Ga", "2d", "1/3", "2/3", 0.6971]], "relaxed_in": "r²SCAN", "starting_structure": "a calculated one from the Alexandria database"}, "ground_state": {"method": "r²SCAN", "program": "dft", "energy_above_hull_meV_per_atom": 35, "magnetic_order": "none"}, "notes_on_the_results": {"notes": ["The plasma frequency is 4.95 eV in the ab plane and 2.28 along c, with a root mean square of 4.25. On their own k-mesh, these sums have 0.66 states per eV and atom at the Fermi level.", "The resistivity times λ is 11.7 × 10⁻¹⁶ Ω m² in the ab plane and 35.0 along c, with a harmonic mean of 15.0."]}, "run_times": {"this_property": ["r²SCAN single point with band energies, 2 runs (6 atoms, 375 k-points): 12 s (bands at 72 k-points) and 20 s (bands at 192 k-points) on 4 vCPUs (AMD EPYC).", "r²SCAN single point with band energies, 3 runs (6 atoms, 375 k-points): from 9 s (bands at 415 k-points) to 12 s (bands at 320 k-points) on 16 vCPUs (AMD EPYC), summing to 31 s.", "BoltzTraP2, band interpolation and Boltzmann transport, 3 runs (6 atoms, 5 bands): from 4 s (72 irreducible k-points) to 6 s (415 irreducible k-points) on 4 vCPUs (AMD EPYC), summing to 15 s.", "Together these used 11 vCPU-minutes."]}}